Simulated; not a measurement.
{"formula": "RbK3Os2O6", "space_group": "P-3", "property": "Bader charges", "method": {"name": "r²SCAN, with Bader's analysis of the density", "program": "our DFT code", "known_error": "In our tests on over 100 crystals, our DFT code's and VASP's mean charges of an element differed by 0.01 e in the median, and by about 0.3 e at most, in perchlorates, where our DFT code's match a calculation with all the electrons."}, "notes": ["A Bader charge is not an oxidation state: in a salt it's usually smaller, and in an alloy it also counts how the atoms share the space.", "Our own script averages the atoms' charges, and gives any maximum of the density on a bond between two like atoms of a non-metal or metalloid to those atoms.", "The values leave out spin–orbit coupling.", "The remaining notes are on the crystal's structure and ground state.", "With spin–orbit coupling a gap in r²SCAN is usually too narrow, so it needn't be nearer the real one than the gap without.", "The magnetic orders were compared without spin–orbit coupling, which is strong on Os, and can change which is lowest.", "r²SCAN can choose the wrong magnetic order, or give one to a crystal that really has none."], "caution": "The crystal's structure or ground state is in some doubt; see the notes after the results.", "structure": {"cell": {"a": 6.469, "c": 7.372}, "sites": [["Rb", "1a", 0, 0, 0], ["K", "1b", 0, 0, 0.5], ["K", "2d", "1/3", "2/3", 0.2537], ["Os", "2d", "1/3", "2/3", 0.7405], ["O", "6g", 0.0968, 0.3645, 0.7383]], "relaxed_in": "r²SCAN", "starting_structure": "a calculated one, made by putting other elements into a structure from the Materials Project or the Crystallography Open Database and relaxing it with the learned potential PET-OMat"}, "values": {"mean_charges_e": {"Rb": 0.87, "K": 0.86, "Os": 1.47, "O": -1.07}, "mean_basin_volumes_Å3": {"Rb": 26.9, "K": 21.9, "Os": 27.6, "O": 19.9}}, "ground_state": {"method": "r²SCAN", "program": "our DFT code", "energy_above_hull_meV_per_atom": 49, "magnetic_order": "antiferromagnetic"}, "notes_on_the_results": {"notes": ["The remaining notes are on the crystal's structure and ground state.", "Without a U, the gap in r²SCAN of a compound with moments on an open d shell can be several times too narrow."]}, "run_times": {"this_property": ["Our DFT code, r²SCAN single point with Bader charges (12 atoms, 144 k-points, spin-polarised): 20 s on 16 vCPUs (Intel Xeon)."]}}